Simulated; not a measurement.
{"formula": "C22H16N2O12", "space_group": "P-1", "property": "relaxed structure and formation energy", "method": {"name": "r²SCAN+rVV10", "program": "dft", "known_error": "On molecular and organic crystals with hydrogen in our tests, none with a Hubbard U, it put 14 formation energies 0.1 eV per atom below their measured enthalpies, and made volumes 5% too small, on average. Its competing phases and elements may have used any of our builds. Put on one zero, their energies agreed within 0.13 meV per atom in nine of ten, but about one magnetic run in fifty ended in another state."}, "notes": ["The hull is built from a list of measured and predicted phases of these elements, in the same method. Most of those were relaxed by a learned potential and then loosely by DFT, which in a few left the potential's cell as it was.", "The formation energy leaves out zero-point energy, which matters with so much hydrogen, and in our tests those of compounds rich in N–H bonds lay 0.06 to 0.19 eV per atom below their measured enthalpies.", "The cohesive energy is relative to free atoms, and not to free molecules.", "An organic compound can lie far above the hull and still keep, since its bonds change only over high barriers.", "The groups are judged by their atoms' distances, and leave out bonds to metals.", "A label such as C1 counts that element's sites, in the structure's order.", "The formation energy is relative to graphite, H₂ molecules, O₂ molecules and N₂ molecules.", "Our list of phases has no other structure of this formula, so none was compared.", "In a crystal of molecules, the gap in r²SCAN+rVV10 was typically 35 to 45% narrower than by G₀W₀ in our tests."], "structure": {"cell": {"a": 7.086, "b": 7.373, "c": 9.874, "alpha": 71.28, "beta": 85.63, "gamma": 76.25}, "sites": [["C", "2i", 0.0211, 0.0613, 0.1197], ["C", "2i", 0.0713, 0.0951, 0.2552], ["C", "2i", 0.0954, 0.8082, 0.9975], ["C", "2i", 0.11, 0.8749, 0.1122], ["C", "2i", 0.2136, 0.6026, 0.0125], ["C", "2i", 0.2335, 0.4024, 0.4872], ["C", "2i", 0.2798, 0.1999, 0.5499], ["C", "2i", 0.2801, 0.5198, 0.5578], ["C", "2i", 0.3739, 0.1186, 0.6821], ["C", "2i", 0.4156, 0.2416, 0.7502], ["C", "2i", 0.4332, 0.9008, 0.7426], ["H", "2i", 0.0583, 0.628, 0.8248], ["H", "2i", 0.1645, 0.467, 0.3834], ["H", "2i", 0.1976, 0.7753, 0.2024], ["H", "2i", 0.2444, 0.1036, 0.4972], ["H", "2i", 0.2498, 0.6788, 0.5173], ["H", "2i", 0.4006, 0.5299, 0.7338], ["H", "2i", 0.4139, 0.3192, 0.119], ["H", "2i", 0.4841, 0.1918, 0.854], ["O", "2i", 0.0321, 0.2735, 0.2625], ["O", "2i", 0.1552, 0.9557, 0.3529], ["O", "2i", 0.1885, 0.5139, 0.9275], ["O", "2i", 0.3357, 0.5254, 0.1125], ["O", "2i", 0.3885, 0.7977, 0.6803], ["O", "2i", 0.4657, 0.1664, 0.1394], ["N", "2i", 0.3687, 0.4358, 0.6857]], "relaxed_in": "r²SCAN+rVV10", "before_relaxation": {"source": "a measured one from the Crystallography Open Database", "space_group": "P-1", "cell": {"a": 7.278, "b": 7.376, "c": 10.027, "alpha": 72.39, "beta": 87.79, "gamma": 76.16}, "sites": [["C", "2i", 0.0231, 0.056, 0.1212], ["C", "2i", 0.0748, 0.0841, 0.2585], ["C", "2i", 0.0918, 0.8098, 0.9937], ["C", "2i", 0.1089, 0.8707, 0.1104], ["C", "2i", 0.2059, 0.6038, 0.0054], ["C", "2i", 0.2379, 0.3947, 0.4932], ["C", "2i", 0.2845, 0.1931, 0.556], ["C", "2i", 0.2847, 0.5136, 0.5625], ["C", "2i", 0.3782, 0.1148, 0.6866], ["C", "2i", 0.4206, 0.2391, 0.7536], ["C", "2i", 0.438, 0.8972, 0.7487], ["H", "2i", 0.046, 0.642, 0.8161], ["H", "2i", 0.1759, 0.4485, 0.4057], ["H", "2i", 0.1828, 0.7813, 0.1866], ["H", "2i", 0.2533, 0.1108, 0.5109], ["H", "2i", 0.255, 0.6488, 0.5221], ["H", "2i", 0.4018, 0.5093, 0.7306], ["H", "2i", 0.4137, 0.2831, 0.1182], ["H", "2i", 0.4805, 0.1895, 0.8418], ["O", "2i", 0.0361, 0.2598, 0.2711], ["O", "2i", 0.1588, 0.9431, 0.3519], ["O", "2i", 0.1785, 0.5188, 0.9191], ["O", "2i", 0.3269, 0.5236, 0.1049], ["O", "2i", 0.3927, 0.7929, 0.6878], ["O", "2i", 0.4615, 0.1656, 0.1351], ["N", "2i", 0.3735, 0.4329, 0.6889]]}}, "values": {"formation_energy_eV_per_atom": -0.492, "energy_above_hull_meV_per_atom": 184, "cohesive_energy_eV_per_atom": 5.31, "band_gap_eV": 3.04, "gap_is_direct": false, "least_direct_gap_eV": 3.11, "density_g_per_cm3": 1.75, "volume_Å3_per_atom": 9.13, "magnetic_order": "none", "covalent_groups_of_non_metals_per_formula_unit": {"C10H4O8": 1, "C6H6NO2": 2}, "dimensions_of_bonding": 0, "is_polar": false, "nearest_neighbours_Å": {"H–N": 1.03, "H–O": 1.06, "C–H": 1.08, "C–O": 1.22, "C–C": 1.38}, "neighbours": {"C1, C3 and C9": "3 C at 1.38 to 1.52 Å", "C2, C5 and C11": "2 O at 1.22 to 1.31 Å (121 to 125° apart) and 1 C at 1.49 to 1.52 Å", "C4, C6 and C7": "1 H at 1.08 to 1.09 Å and 2 C at 1.38 to 1.40 Å (C–C–C 119 to 125°)", "C8 and C10": "1 H at 1.08 Å, 1 N at 1.34 Å and 1 C at 1.38 Å (N–C–C 119°)", "H1": "2 O at 1.07 and 1.35 Å (173° apart)", "H2, H3, H4, H5 and H8": "1 C at 1.08 to 1.09 Å", "H6": "1 N at 1.03 Å, facing 1 O at 1.86 Å (N–H···O 136°)", "H7": "1 O at 1.06 Å, facing 1 O at 1.47 Å (O–H···O 172°)", "O1 and O6": "1 H at 1.06 to 1.07 Å and 1 C at 1.30 to 1.31 Å", "O2, O4 and O5": "1 C at 1.22 to 1.26 Å", "O3": "1 C at 1.26 Å and 1 H at 1.35 Å", "N": "1 H at 1.03 Å and 2 C at 1.34 Å (C–N–C 124°)"}, "lowest_mixture_of_other_formulas": [{"formula": "NH4HCO3", "space_group": "Pccn", "share_of_atoms": 0.385, "formation_energy_eV_per_atom": -0.965, "structure_is_from": "the Materials Project"}, {"formula": "C", "share_of_atoms": 0.356}, {"formula": "H2O", "space_group": "R-3", "share_of_atoms": 0.173, "formation_energy_eV_per_atom": -1.067, "structure_is_from": "the Materials Project"}, {"formula": "CO2", "space_group": "Pa-3", "share_of_atoms": 0.086, "formation_energy_eV_per_atom": -1.384, "structure_is_from": "the Materials Project"}], "energy_above_that_mixture_meV_per_atom": 184}, "measured": ["Measured at 298 K: a = 7.278 Å, b = 7.376 Å, c = 10.027 Å, α = 72.39°, β = 87.79° and γ = 76.16° (source paper unknown; COD 7207152). The relaxed volume is 4.7% smaller. In the measured cell, the relaxed fractional coordinates put every atom but H within 0.11 Å of its measured place, and every H within 0.27 Å. A measured place of H is often rough, above all where it was found with X-rays, which hardly see H and put it too near the atom that it is bonded to."], "notes_on_the_results": {"notes": ["DFT reaches this structure both by itself and after a learned potential has taken the relaxation's first steps. No distortion of lower symmetry was looked for, except any that an order of spins or orbitals brings, so the crystal may be unstable against one.", "The strongest bonds, judged by their lengths, form separate C₁₀H₄O₈ and C₆H₆O₂N groups, and the shortest contact between those is H–O at 1.47 Å. Between atoms other than H it is O–O at 2.52 Å.", "No moments survive from a start with parallel spins.", "The band gap is indirect, from Γ to the zone-boundary point k = (0.5, 0.5, 0.5). The least direct gap lies at the zone-boundary point k = (0.5, 0.5, 0.5). Here k is in the reciprocal axes of the conventional cell."]}, "run_times": {"relaxation_and_ground_state": ["The learned potential PET-MAD, first guess at the structure, which DFT may not use (52 atoms): 40 s on 4 vCPUs (AMD EPYC).", "r²SCAN+rVV10 single point, 2 runs (52 atoms, spin-polarised): 13 s (18 k-points) and 16 s (24 k-points) on 16 vCPUs (AMD EPYC).", "r²SCAN+rVV10 relaxation, 4 runs (52 atoms): from 7 s (24 k-points, 2 steps) to 29 s (18 k-points, 15 steps) on 16 vCPUs (AMD EPYC), summing to 87 s.", "r²SCAN+rVV10 single point with band energies, 3 runs (52 atoms, 24 k-points): from 13 s (bands at 30 k-points) to 18 s (bands at 15 k-points) on 16 vCPUs, summing to 49 s.", "Together these used 47 vCPU-minutes."]}}